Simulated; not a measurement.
{"formula": "Li2ZnSnO4", "space_group": "Pc", "property": "electric field gradients and quadrupole couplings", "method": {"name": "r²SCAN", "program": "dft", "known_error": "In our tests on 74 crystals, 83 quadrupole couplings of various elements lay typically 10% from the measured ones, and within 25% four times in five, though small ones can be far off."}, "notes": ["The gradients are for atoms at rest. Vzz is the tensor's principal value of largest size. A coupling is the size of eQVzz/h, for the isotope's tabulated quadrupole moment Q (Stone, IAEA, INDC(NDS)-0833, 2021). A site's number counts its element's sites in the structure's order.", "Spin–orbit coupling is left out, which can move the gradients at and beside Sn. In our tests it moved some heavy elements' by next to nothing, and Bi's in Bi₂Se₃ by over half.", "The remaining notes are on the crystal's structure and ground state.", "The gap in r²SCAN is typically 20 to 30% too narrow, by our tests."], "values": {"sites": {"Li1": {"Vzz_1e21_V_per_m2": -0.054, "asymmetry": 0.72, "isotope": "7Li", "quadrupole_coupling_size_MHz": 0.052, "highest_NQR_line_MHz": 0.028}, "Li2": {"Vzz_1e21_V_per_m2": 0.027, "asymmetry": 0.33, "isotope": "7Li", "quadrupole_coupling_size_MHz": 0.026, "highest_NQR_line_MHz": 0.013}, "Zn": {"Vzz_1e21_V_per_m2": -1.61, "asymmetry": 0.6, "Vzz_axis": "towards a neighbouring O", "isotope": "67Zn", "quadrupole_coupling_size_MHz": 4.75, "highest_NQR_line_MHz": 1.34}, "Sn": {"Vzz_1e21_V_per_m2": -2.9, "asymmetry": 0.73}, "O1": {"Vzz_1e21_V_per_m2": 7.72, "asymmetry": 0.72, "isotope": "17O", "quadrupole_coupling_size_MHz": 4.78, "highest_NQR_line_MHz": 1.32}, "O2": {"Vzz_1e21_V_per_m2": 7.91, "asymmetry": 0.65, "isotope": "17O", "quadrupole_coupling_size_MHz": 4.9, "highest_NQR_line_MHz": 1.37}, "O3": {"Vzz_1e21_V_per_m2": 8.33, "asymmetry": 0.65, "isotope": "17O", "quadrupole_coupling_size_MHz": 5.16, "highest_NQR_line_MHz": 1.44}, "O4": {"Vzz_1e21_V_per_m2": 8.0, "asymmetry": 0.74, "isotope": "17O", "quadrupole_coupling_size_MHz": 4.95, "highest_NQR_line_MHz": 1.37}}}, "structure": {"cell": {"a": 5.135, "b": 5.642, "c": 8.283, "beta": 128.31}, "sites": [["Li", "2a", 0, 0.1781, 0], ["Li", "2a", 0.2516, 0.3384, 0.7506], ["Zn", "2a", 0.7503, 0.3425, 0.2493], ["Sn", "2a", 0.4991, 0.1589, 0.5007], ["O", "2a", 0.1115, 0.1675, 0.4977], ["O", "2a", 0.3714, 0.3289, 0.2545], ["O", "2a", 0.6194, 0.1702, 0.0016], ["O", "2a", 0.865, 0.3293, 0.7465]], "relaxed_in": "r²SCAN", "starting_structure": "a guess, made by putting other elements into a known structure and scaling its cell"}, "ground_state": {"method": "r²SCAN", "program": "dft", "energy_above_hull_meV_per_atom": 69, "magnetic_order": "none"}, "run_times": {"this_property": ["r²SCAN single point with electric field gradients (16 atoms, 200 k-points): 14 s on 16 vCPUs (Intel Xeon)."]}}